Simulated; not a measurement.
{"material": "amorphous In₄₆Ga₂₈Zn₂₀Zr₆ oxide", "nominal_atomic_percent": {"Ga": 11.52, "In": 18.93, "O": 58.85, "Zn": 8.23, "Zr": 2.47}, "how_its_cells_were_made": "The learned potential PET-MAD-S 1.6 cooled 6 melts of about 98 atoms (starting temperature 3200 to 3600 K) at 71 to 210 K/ps, with its pressure corrected to DFT's, to 45% of their starting temperature, and then to 300 K in a few ps. VASP, in r²SCAN+rVV10 without spin, then relaxed each glass's atoms and volume at 0 K. Springs kept the hot anions from pairing. So fast a quench leaves more disorder than a real glass has, and the composition may really crystallise or unmix.", "cells": 6, "density": {"method": "The volume that VASP's r²SCAN+rVV10 gave after the learned potential's quench.", "known_error": "It was 4% from the measured density (root mean square) in 45 oxide glasses and dense films.", "g_per_cm3": 6.09}, "thermal_conductivity": {"method": "Calculated by the harmonic theory of Allen and Feldman, in r²SCAN+rVV10 without spin, by our plane-wave PAW DFT code. That relaxed each cell's atoms again at its volume, to 0.003 eV/Å, and found its force constants by perturbation theory, at 500 eV and Γ. They were interpolated to 4×4×4 wavevectors, with the long-ranged forces of the Born charges. A mode's diffusivity sums its couplings to the others by the heat flux, and we gave that sum's delta function a Gaussian's standard deviation of 0.98 to 1 meV, which is four spacings of the lower half of the modes. The modes have Bose–Einstein statistics, and the structure is frozen at every temperature. Anharmonicity, the long free paths of sound waves, any electrons' heat and a film's interfaces are left out.", "known_error": "It usually reads low, and it failed its check on films. For about 55 bulk oxide glasses at room temperature, it gave a median 0.8 of the measured value, and 0.65 to 1.1 for eight in ten. About a quarter of those were measured as diffusivities, which we multiplied by our own heat capacities. For 19 oxide and nitride films the median was 0.8 too, but that range was 0.5 to 1.6, and it predicted the changes between one laboratory's films no better than assuming none. In–Zn and In–Ga–Zn oxides read 0.45 to 0.75, and no oxide of Hf or Zr could be checked. Other temperatures are nearly unchecked, and the cold values can be much lower still, as Si₃N₄'s was at 100 K.", "numerical_tests": "In tests on three to fourteen oxide cells each, other k-points, a higher cutoff or HSE06 moved the value at 300 K by under 2%. Twice the atoms moved Al₂O₃'s by 2%, and SiO₂'s by −1 ± 8%. VASP's force constants, with our own sum, agreed within 3% in two cells.", "at_300_k_w_per_m_k": 0.797, "its_standard_error_over_the_cells": 0.01, "by_cell_at_300_k_w_per_m_k": {"1": 0.804, "2": 0.765, "3": 0.78, "4": 0.816, "5": 0.776, "6": 0.838}, "thermal_diffusivity_at_300_k_mm2_per_s": 0.314, "by_temperature_w_per_m_k": {"100 K": 0.454, "150 K": 0.594, "200 K": 0.688, "250 K": 0.752, "300 K": 0.797, "400 K": 0.85, "500 K": 0.879, "600 K": 0.896}}, "minimum_thermal_conductivity": {"method": "Cahill and Pohl's formula, for comparison, with the speeds of sound from Voigt's averages of VASP's r²SCAN+rVV10 elastic constants. For those a learned potential proposed how the ions follow a strain.", "known_error": "For about 75 oxides and nitrides, the value at 300 K was a median 1.0 times the measured one, and 0.7 to 1.6 for eight in ten. Such cells' Young's moduli average about a fifth under the measured ones, so the speeds are probably a tenth low.", "longitudinal_and_transverse_speeds_km_per_s": [5.06, 2.54], "at_300_k_w_per_m_k": 0.92, "at_high_temperature_w_per_m_k": 1.0}, "thermodynamics": {"method": "Our harmonic sums over the same r²SCAN+rVV10 modes of our DFT code, at constant volume.", "known_error": "They weren't checked against measurements. They leave out anharmonicity, expansion, the glass transition and the configurational entropy.", "heat_capacity_j_per_g_k": {"100 K": 0.188, "150 K": 0.272, "200 K": 0.336, "250 K": 0.383, "300 K": 0.416, "400 K": 0.459, "500 K": 0.482, "600 K": 0.496}, "vibrational_entropy_at_300_k_j_per_k_and_mole_of_atoms": 21.8, "zero_point_energy_mev_per_atom": 62.8}, "vibrations": {"method": "Our sums over the same harmonic r²SCAN+rVV10 modes and Allen–Feldman diffusivities of our DFT code, with the cells pooled. A participation ratio is 1 where all atoms share a mode's energy equally.", "known_error": "They weren't checked against measurements. In four cells of various glasses, VASP's wavenumbers agreed within about 5 cm⁻¹ (root mean square). So small a cell describes the lowest band poorly, and overstates a localised mode's participation ratio.", "columns": ["per cent of the modes", "their mean diffusivity in mm²/s", "per cent of the conductivity at 300 K", "their mean participation ratio at Γ", "per cent of the infrared intensity at Γ, by the Born charges of every cell"], "by_wavenumber_per_cm": {"0 to 50": [1.8, 0.852, 6.3, 0.17, 0.3], "50 to 100": [9.4, 0.463, 17.5, 0.28, 1.3], "100 to 150": [12.0, 0.411, 19.5, 0.33, 2.6], "150 to 200": [10.2, 0.373, 14.5, 0.39, 4.5], "200 to 250": [8.9, 0.297, 9.8, 0.4, 5.9], "250 to 300": [7.6, 0.226, 6.1, 0.36, 8.0], "300 to 350": [6.9, 0.213, 4.9, 0.31, 10.2], "350 to 400": [6.1, 0.225, 4.3, 0.26, 12.5], "400 to 450": [5.6, 0.235, 3.8, 0.25, 12.8], "450 to 500": [5.9, 0.233, 3.7, 0.24, 13.5], "500 to 550": [6.3, 0.227, 3.5, 0.24, 9.2], "550 to 600": [5.7, 0.206, 2.6, 0.23, 6.5], "600 to 650": [5.1, 0.191, 2.0, 0.19, 5.7], "650 to 700": [4.0, 0.159, 1.2, 0.14, 3.1], "700 to 750": [2.7, 0.083, 0.4, 0.07, 2.4], "750 to 800": [1.6, 0.033, 0.1, 0.04, 1.2], "800 to 850": [0.3, 0.022, 0.0, 0.02, 0.3]}}, "dielectric_response": {"method": "Perturbation theory in r²SCAN+rVV10 by our DFT code, on a shifted 2×2×2 mesh, with the ions' part from the harmonic modes at Γ. One soft mode can dominate that part in a cell, so these are medians over every cell.", "known_error": "These weren't themselves checked against measurements. In 356 oxide cells both constants were a median 2% above those of a method in VASP, whose static constant erred by about 25% against measured oxides. That one was 1.6 to 1.8 times too high for five of nine films with much La or Zr, and only 0.4 to 0.6 of the four highest measured constants, those of Nb₂O₅, SrTa₂O₆, LaLuO₃ and a bismuth borate.", "electronic_dielectric_constant": 4.18, "static_dielectric_constant": 15.7, "mean_born_charges_e": {"Ga": 2.92, "In": 3.26, "O": -2.13, "Zn": 2.16, "Zr": 4.96}}, "notes_on_the_results": {"remarks": ["1 of the 6 melts showed Bragg peaks at first, and ended amorphous only when cooled again, faster."]}, "run_times": ["r²SCAN+rVV10 relaxation, perturbation theory with a field and Allen–Feldman sums in our DFT code, 6 runs (97 to 100 atoms): 574 to 1,042 s each on 16 vCPUs (AMD EPYC)."]}